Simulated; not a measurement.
{"formula": "Y8CTe3Se3", "space_group": "R-3m", "property": "relaxed structure and formation energy", "method": {"name": "r²SCAN+rVV10", "program": "dft"}, "notes": ["A learned potential took the relaxation's first steps, and DFT finished it. No distortion of lower symmetry was looked for, except any that an order of spins or orbitals brings, so the crystal may be unstable against one.", "The values with spin–orbit coupling rest on a further run, with no atom moved. All the others leave it out.", "The hull is built from a list of measured and predicted phases of these elements, in the same method. Most of those were relaxed by a learned potential and then loosely by DFT, which in a few left the potential's cell as it was.", "In our tests the cohesive energies of 22 transition metals missed by 0.4 eV per atom on average, and a compound carries its elements' errors in proportion.", "The states at the Fermi level are averaged over about 0.1 eV.", "A label such as Y1 counts that element's sites, in the structure's order.", "Our list of phases has no other structure of this formula, so none was compared."], "structure": {"cell": {"a": 8.173, "c": 20.948}, "sites": [["Y", "6c", 0, 0, 0.2616], ["Y", "18h", 0.1469, 0.8531, 0.0662], ["C", "3a", 0, 0, 0], ["Te", "9d", 0.5, 0, 0.5], ["Se", "9e", 0.5, 0, 0]], "relaxed_in": "r²SCAN+rVV10", "before_relaxation": {"source": "a calculated one from the Alexandria database", "space_group": "R-3m", "cell": {"a": 8.23, "c": 21.128}, "sites": [["Y", "6c", 0, 0, 0.2617], ["Y", "18h", 0.1454, 0.8546, 0.0658], ["C", "3a", 0, 0, 0], ["Te", "9d", 0.5, 0, 0.5], ["Se", "9e", 0.5, 0, 0]]}}, "values": {"formation_energy_eV_per_atom": -1.513, "energy_above_hull_meV_per_atom": 78, "cohesive_energy_eV_per_atom": 5.38, "band_gap_eV": 0.0, "states_at_fermi_level_per_eV_per_atom": 0.51, "unenhanced_sommerfeld_coefficient_mJ_per_K2_per_mol_of_atoms": 1.19, "density_g_per_cm3": 5.52, "volume_Å3_per_atom": 26.93, "magnetic_order": "none", "formation_energy_with_spin_orbit_eV_per_atom": -1.509, "band_gap_with_spin_orbit_eV": 0.0, "states_at_fermi_level_with_spin_orbit_per_eV_per_atom": 0.51, "dimensions_of_bonding": 3, "is_polar": false, "nearest_neighbours_Å": {"Y–C": 2.5, "Y–Se": 2.8, "Y–Te": 3.07}, "neighbours": {"Y1": "3 Se at 2.80 Å and 3 Te at 3.09 Å [YSe₃Te₃ octahedron, angles 83 to 94°]", "Y2": "1 C at 2.50 Å, 2 Se at 2.87 Å, 2 Te at 3.07 Å and 4 Y (2 at 3.47 and 2 at 3.60 Å)", "C": "6 Y at 2.50 Å", "Te": "6 Y (4 at 3.07 and 2 at 3.09 Å)", "Se": "6 Y (2 at 2.80 and 4 at 2.87 Å)"}, "lowest_mixture_of_other_formulas": [{"formula": "Y3CSe2", "space_group": "Fddd", "share_of_atoms": 0.4, "formation_energy_eV_per_atom": -1.679, "structure_is_by_analogy": true}, {"formula": "Y3Te2", "space_group": "Pnma", "share_of_atoms": 0.333, "formation_energy_eV_per_atom": -1.281, "structure_is_from": "Alexandria"}, {"formula": "Y2TeSe", "space_group": "P6_3/mmc", "share_of_atoms": 0.267, "formation_energy_eV_per_atom": -1.85, "structure_is_by_analogy": true}], "energy_above_that_mixture_meV_per_atom": 78}, "notes_on_the_results": {"notes": ["Through its 3 Te and 3 Se, Y1 shares edges with 12 Y, and corners with 6 Y (Y–Se/Te–Y 180°). Through its 1 C, 2 Te and 2 Se, Y2 shares edges with 8 Y, and corners with 9 Y (Y–Se/Te/C–Y 106 to 180°).", "The formation energy is relative to hcp Y (ferromagnetic in r²SCAN+rVV10, unlike the real metal; the moments lower that metal by about 40 meV per Y atom), graphite, trigonal Te and trigonal Se.", "Weak moments appear on a coarse mesh of k-points, but the finest leaves only a net 0.37 μB in its cell of 15 atoms, which counts as a trace."], "on_the_method": {"known_error": "On compounds with a large volume per atom in our tests, it missed measured formation enthalpies by 0.06 eV per atom and volumes by 1.7% on average. Its competing phases and elements may have used any of our builds. Put on one zero, their energies agreed within 0.13 meV per atom in nine of ten, but about one magnetic run in fifty ended in another state."}}, "run_times": {"relaxation_and_ground_state": ["The learned potential PET-MAD, first guess at the structure, which DFT may not use (15 atoms): 9 s on 4 vCPUs (AMD EPYC).", "r²SCAN+rVV10 single point, 2 runs (15 atoms): 18 s (108 k-points, light settings) and 64 s (3×3×3 k-mesh, spin-polarised) on 4 vCPUs (Intel Xeon).", "r²SCAN+rVV10 single point, 9 runs (spin-polarised): from 8 s (15 atoms, 108 k-points, light settings) to 66 s (15 atoms, 6×6×6 k-mesh) on 16 vCPUs, summing to 4.2 min.", "r²SCAN+rVV10 relaxation (15 atoms, 100 k-points, spin-polarised, 5 steps): 39 s on 16 vCPUs (Intel Xeon).", "r²SCAN+rVV10 single point with band energies (15 atoms, 5×5×5 k-mesh, bands at 65 k-points): 16 s on 16 vCPUs (Intel Xeon).", "r²SCAN+rVV10 single point with density of states (15 atoms, 4×4×4 k-mesh, 8×8×8 k-mesh for the density of states): 20 s on 16 vCPUs (Intel Xeon).", "r²SCAN+rVV10+SOC single point with density of states (15 atoms, 4×4×4 k-mesh, 8×8×8 k-mesh for the density of states): 44 s on 16 vCPUs (AMD EPYC).", "Together these used 1.8 vCPU-hours."]}}